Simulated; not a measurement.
{"material": "amorphous SiO₂/largely crystalline HfO₂ with an oxide layer of 50% P and 50% W", "family": "dipole layers between amorphous silica and largely crystalline hafnia", "design": {"dopant": "W", "codopant": "P", "share": 50}, "added_cations_1e14_per_cm2": {"P": 3.63, "W": 3.63}, "method": "Learned potentials made this structure. NEP89 quenched the two films, and PET-MAD relaxed them, and then, with every mass set to 25 u, melted the middle of the stack at 5000 K, held it at 3200 K for 4.5 ps, cooled it to 1400 K in 9 ps and then to 100 K, and relaxed it. r²SCAN at 500 eV (PAW, Γ point, dipole correction) then relaxed it for up to 12 steps, towards 0.12 eV/Å. Atoms tagged 0 stayed where the potentials put them, and those tagged 2 moved as one body. The undoped stacks' and crystalline oxides' values were calculated beforehand in the DFT code, with the same PAW files. A threshold shift is the vacuum step of a blank, which is the same stack with a layer of HfO₂, less this stack's. In trials with P alone, no chain of bonds joined the silica to the hafnia in 3 of 16 cells. The shift of such a cell is that of two separate faces with the oxide between them, and not of a bonded gate stack.", "check_against_measurements": "This method missed its check: for six elements, differences between mean shifts were 0.32 V off, where 0.25 was allowed and predicting no change gives 0.44. That supports a large change's direction, and not its size. The other quantities are unchecked. No measured shift was compared for P. No measured shift was compared for W.", "limits": "There is no silicon channel, gate metal or fixed charge, and the layer was put at the interface by hand. The potentials have no explicit long-range electrostatics. PET-MAD's energies favour large dipoles more than r²SCAN's do, so it probably exaggerates differences between layers. The slab's free faces can set its gap. The melt's height is fixed by an assumed volume for each oxide, which the added thickness mostly repeats.", "note": "This is one small glass. Its step scatters from glass to glass by 0.6 to 1.2 V, depending on the layer, so only the mean of many is a prediction. A state's shares are as the DFT code divides it among the atoms, and another division would give other shares.", "zero_of_the_shifts": "The blank only adds HfO₂ to HfO₂, which should shift nothing, yet its vacuum step lies 0.26 ± 0.05 V from that of the stack with no layer, for an unknown cause. So the zero of these shifts is unsure by about that much, and those from the blank were mostly more negative than the measured ones.", "threshold_shift_of_all_cells_V": {"mean": -0.335, "standard_error": 0.097, "cells": 124, "mean_from_the_stack_with_no_layer": -0.058}, "r2SCAN": {"vacuum_step_hafnia_less_silica_eV": -1.531, "slab_gap_eV": 2.983, "highest_filled_state_shares": {"Si": 0.0, "O": 0.94, "Hf": 0.06, "P": 0.0, "W": 0.0}, "lowest_empty_state_shares": {"Si": 0.01, "O": 0.4, "Hf": 0.0, "P": 0.01, "W": 0.57}, "threshold_shift_V": -0.334, "largest_force_left_eV_per_angstrom": 1.095, "dopants": {"P": {"effective_coordination_number": 3.85, "oxygen_bond_angstrom": 1.529, "share_of_its_oxygens_on_Si": 0.0, "share_of_its_oxygens_on_Hf": 0.56}, "W": {"effective_coordination_number": 4.05, "oxygen_bond_angstrom": 1.798, "share_of_its_oxygens_on_Si": 0.22, "share_of_its_oxygens_on_Hf": 0.28}}, "Si_O_Si_bridges": 44, "oxygens_on_one_Si": 8, "O_O_bonds": 0}, "structure_from_the_learned_potentials": {"cell_angstrom": [10.5, 10.5, 31.0], "elements": "Si O O O O Si O Si O O O O O O O O Si O O O O Si Si O Si Si Si Si O O O O O O O O O Si O O O Si Si O O O Si O Si Si Si Si O O Si O O O O O O O Si Si O O Si Si O Si O O O O O O O Hf O O O O O O Hf Hf Hf Hf Hf Hf Hf O O Hf Hf Hf Hf Hf Hf Hf Hf Hf Hf O O O O O Hf O O O Hf O O Hf O O O O O O O O O O O O O Hf O O Hf O O O O O Hf O O O O O O O O O O O O O P O W O O O O W P P O O O O O O O O O W P W", "tags": "000001100110010111111111100010001000000110111110011101001001010011111110221112121112121112222121111112212212211121221112221222122211222211122112111111111111111111111111111111", "positions_angstrom": [[9.438, 1.567, 7.584], [3.667, 6.087, 7.743], [10.252, 8.343, 5.963], [7.912, 2.169, 7.736], [0.241, 3.894, 8.865], [1.629, 7.706, 11.701], [4.599, 5.36, 11.995], [0.986, 3.529, 7.491], [6.335, 0.138, 7.498], [7.132, 5.785, 11.65], [4.942, 10.11, 10.694], [3.45, 8.221, 9.266], [4.907, 9.695, 5.606], [0.993, 2.043, 11.181], [9.073, 8.654, 8.462], [2.316, 4.022, 12.858], [3.069, 4.938, 11.706], [7.524, 0.185, 10.659], [2.974, 3.706, 10.626], [4.699, 10.11, 13.255], [2.867, 8.767, 11.814], [5.657, 6.393, 11.336], [3.346, 9.05, 18.854], [2.233, 6.255, 11.352], [9.732, 4.746, 9.772], [6.342, 1.71, 7.853], [2.511, 9.424, 8.676], [1.383, 8.343, 6.166], [10.046, 10.424, 11.223], [2.467, 2.821, 7.614], [5.47, 8.047, 7.546], [5.261, 2.635, 7.037], [6.936, 5.08, 14.586], [9.355, 0.16, 6.803], [1.267, 4.969, 6.817], [10.402, 2.577, 6.728], [9.43, 6.233, 9.203], [3.481, 10.419, 6.018], [10.253, 1.352, 8.977], [1.779, 10.382, 9.75], [5.398, 6.516, 9.726], [2.72, 5.62, 6.496], [4.637, 1.242, 13.079], [8.297, 3.947, 10.087], [5.879, 1.791, 9.414], [5.418, 7.86, 11.995], [2.306, 2.722, 11.817], [7.583, 8.795, 6.218], [6.082, 9.27, 6.683], [6.038, 0.828, 10.689], [4.438, 9.16, 11.942], [9.596, 7.756, 9.74], [2.229, 6.995, 5.733], [6.299, 6.226, 16.776], [9.071, 9.065, 6.874], [2.196, 9.582, 5.448], [9.85, 2.848, 15.182], [1.453, 8.596, 7.772], [3.56, 4.339, 5.83], [8.575, 8.253, 10.92], [3.37, 10.364, 7.658], [0.567, 7.954, 10.47], [4.518, 7.212, 8.555], [3.714, 2.834, 6.517], [0.008, 3.099, 18.83], [9.875, 5.106, 11.395], [8.584, 9.784, 11.454], [8.275, 4.646, 11.584], [3.295, 1.541, 12.249], [0.531, 0.792, 10.272], [5.875, 1.653, 12.088], [3.457, 1.497, 5.587], [0.226, 9.816, 23.526], [3.73, 2.042, 23.734], [3.802, 10.064, 20.008], [6.474, 1.763, 17.689], [5.516, 7.939, 21.886], [7.229, 0.57, 25.115], [5.689, 0.484, 21.904], [7.224, 9.816, 23.528], [0.26, 7.613, 20.377], [4.888, 5.614, 20.971], [1.89, 3.206, 21.991], [5.476, 6.977, 25.546], [6.771, 6.537, 21.113], [3.728, 0.568, 25.113], [6.342, 8.091, 17.628], [7.676, 0.597, 21.778], [0.393, 9.553, 21.264], [1.977, 8.407, 24.01], [8.977, 3.16, 24.03], [8.975, 4.534, 25.499], [1.978, 1.72, 25.55], [0.096, 10.367, 17.56], [5.477, 8.407, 24.01], [0.551, 2.132, 20.857], [2.073, 3.232, 17.998], [3.311, 4.137, 20.824], [0.885, 7.342, 18.388], [3.603, 7.248, 21.376], [3.838, 0.937, 21.506], [7.226, 5.827, 25.125], [3.726, 5.827, 25.124], [4.637, 2.78, 21.391], [8.976, 6.976, 25.545], [5.475, 9.781, 25.477], [4.897, 0.08, 16.246], [1.975, 4.534, 25.499], [5.478, 3.159, 24.031], [4.691, 2.066, 14.468], [2.822, 4.728, 18.936], [1.656, 0.623, 21.721], [0.226, 5.826, 25.123], [2.915, 7.583, 19.516], [3.725, 4.567, 23.545], [0.228, 0.57, 25.113], [10.42, 5.548, 18.485], [3.678, 2.251, 17.188], [2.233, 5.804, 21.6], [0.226, 4.568, 23.544], [5.476, 4.535, 25.499], [7.227, 4.569, 23.544], [1.888, 9.357, 18.192], [0.227, 2.045, 23.735], [8.98, 9.779, 25.478], [1.976, 6.976, 25.544], [2.431, 2.285, 19.764], [3.727, 7.29, 23.728], [0.226, 7.29, 23.727], [8.977, 8.406, 24.01], [0.127, 0.314, 19.684], [8.695, 6.425, 21.793], [1.979, 3.159, 24.03], [8.978, 1.719, 25.552], [7.226, 7.29, 23.727], [7.229, 2.045, 23.736], [8.066, 4.372, 16.473], [4.505, 8.59, 17.844], [0.134, 6.12, 21.77], [5.48, 1.719, 25.552], [1.978, 9.782, 25.478], [2.018, 8.435, 21.995], [6.834, 7.318, 19.38], [3.722, 9.815, 23.525], [8.936, 9.475, 21.752], [1.338, 9.542, 15.625], [1.438, 6.91, 16.416], [9.154, 2.025, 21.84], [8.286, 3.722, 12.925], [1.426, 1.876, 14.208], [9.443, 10.245, 15.629], [3.431, 7.947, 14.728], [6.614, 4.912, 16.11], [8.872, 1.021, 17.78], [1.746, 7.979, 14.973], [7.074, 9.867, 18.154], [0.983, 7.74, 13.223], [5.58, 3.86, 16.339], [1.518, 3.781, 16.036], [7.903, 10.09, 14.85], [0.923, 2.493, 15.436], [9.737, 4.41, 19.276], [8.266, 4.452, 19.361], [0.95, 1.575, 16.722], [7.076, 1.12, 15.114], [8.203, 9.77, 13.05], [7.1, 8.741, 15.67], [7.462, 1.105, 19.859], [10.385, 4.414, 20.744], [9.794, 5.592, 14.466], [9.961, 8.503, 17.796], [5.131, 1.758, 16.283], [7.499, 0.814, 18.376], [8.776, 4.27, 14.654]]}, "structure_after_r2SCAN": {"cell_angstrom": [10.5, 10.5, 31.0], "elements": "Si O O O O Si O Si O O O O O O O O Si O O O O Si Si O Si Si Si Si O O O O O O O O O Si O O O Si Si O O O Si O Si Si Si Si O O Si O O O O O O O Si Si O O Si Si O Si O O O O O O O Hf O O O O O O Hf Hf Hf Hf Hf Hf Hf O O Hf Hf Hf Hf Hf Hf Hf Hf Hf Hf O O O O O Hf O O O Hf O O Hf O O O O O O O O O O O O O Hf O O Hf O O O O O Hf O O O O O O O O O O O O O P O W O O O O W P P O O O O O O O O O W P W", "tags": "000001100110010111111111100010001000000110111110011101001001010011111110221112121112121112222121111112212212211121221112221222122211222211122112111111111111111111111111111111", "positions_angstrom": [[9.438, 1.567, 7.584], [3.667, 6.087, 7.743], [10.252, 8.343, 5.963], [7.912, 2.169, 7.736], [0.241, 3.894, 8.865], [1.61, 7.549, 11.625], [4.563, 5.262, 11.907], [0.986, 3.529, 7.491], [6.335, 0.138, 7.498], [7.109, 5.722, 11.643], [4.888, 10.024, 10.647], [3.45, 8.221, 9.266], [4.907, 9.695, 5.606], [0.894, 1.994, 11.202], [9.073, 8.654, 8.462], [2.283, 3.953, 12.774], [3.045, 4.825, 11.593], [7.459, 0.128, 10.574], [2.962, 3.56, 10.552], [4.64, 9.991, 13.196], [2.827, 8.622, 11.802], [5.636, 6.311, 11.302], [2.821, 8.614, 18.818], [2.224, 6.131, 11.155], [9.704, 4.736, 9.75], [6.342, 1.71, 7.853], [2.511, 9.424, 8.676], [1.383, 8.343, 6.166], [9.961, 10.367, 11.192], [2.467, 2.821, 7.614], [5.47, 8.047, 7.546], [5.261, 2.635, 7.037], [6.642, 4.678, 14.482], [9.355, 0.16, 6.803], [1.267, 4.969, 6.817], [10.402, 2.577, 6.728], [9.43, 6.233, 9.203], [3.481, 10.419, 6.018], [10.253, 1.352, 8.977], [1.75, 10.355, 9.761], [5.402, 6.482, 9.696], [2.72, 5.62, 6.496], [4.532, 1.115, 13.007], [8.261, 3.942, 10.014], [5.83, 1.763, 9.4], [5.382, 7.768, 11.972], [2.254, 2.638, 11.763], [7.583, 8.795, 6.218], [6.082, 9.27, 6.683], [5.971, 0.758, 10.643], [4.389, 9.049, 11.882], [9.579, 7.741, 9.726], [2.229, 6.995, 5.733], [5.914, 5.923, 16.612], [9.071, 9.065, 6.874], [2.196, 9.582, 5.448], [9.675, 2.672, 15.14], [1.453, 8.596, 7.772], [3.56, 4.339, 5.83], [8.528, 8.199, 10.884], [3.37, 10.364, 7.658], [0.55, 7.922, 10.438], [4.518, 7.212, 8.555], [3.714, 2.834, 6.517], [-0.147, 2.665, 18.9], [9.834, 5.035, 11.384], [8.494, 9.729, 11.403], [8.236, 4.571, 11.541], [3.185, 1.409, 12.191], [0.477, 0.742, 10.277], [5.78, 1.558, 12.051], [3.457, 1.497, 5.587], [-0.458, 9.494, 23.404], [3.047, 1.72, 23.612], [3.102, 9.254, 20.291], [6.106, 1.341, 17.683], [4.899, 7.814, 21.802], [6.546, 0.248, 24.992], [5.064, 0.206, 21.559], [6.541, 9.493, 23.405], [-0.349, 7.27, 20.197], [4.365, 5.487, 21.019], [1.333, 2.856, 21.829], [4.793, 6.654, 25.423], [6.194, 6.436, 21.102], [3.045, 0.246, 24.991], [5.886, 7.768, 17.48], [7.008, 0.219, 21.676], [-0.29, 9.182, 21.134], [1.294, 8.085, 23.888], [8.294, 2.838, 23.908], [8.292, 4.212, 25.377], [1.295, 1.398, 25.428], [-0.287, 10.009, 17.423], [4.794, 8.084, 23.888], [-0.104, 1.745, 20.873], [1.903, 2.698, 18.133], [2.94, 3.956, 21.026], [0.397, 6.927, 18.237], [2.988, 7.168, 21.216], [3.166, 0.696, 21.438], [6.543, 5.504, 25.002], [3.043, 5.505, 25.002], [4.243, 2.624, 21.728], [8.293, 6.653, 25.423], [4.792, 9.459, 25.355], [4.575, -0.257, 16.073], [1.292, 4.212, 25.377], [4.795, 2.836, 23.909], [4.526, 1.895, 14.411], [2.523, 4.225, 19.074], [1.003, 0.269, 21.686], [-0.457, 5.504, 25.001], [2.349, 7.066, 19.255], [3.042, 4.244, 23.423], [-0.455, 0.248, 24.991], [10.033, 5.097, 18.377], [3.437, 1.88, 17.105], [1.677, 5.58, 21.504], [-0.457, 4.246, 23.421], [4.793, 4.212, 25.376], [6.544, 4.246, 23.422], [1.447, 9.057, 18.109], [-0.456, 1.722, 23.612], [8.297, 9.457, 25.356], [1.292, 6.654, 25.421], [2.399, 1.646, 19.806], [3.044, 6.968, 23.606], [-0.457, 6.967, 23.604], [8.294, 8.083, 23.888], [-0.38, -0.047, 19.593], [8.103, 6.109, 21.705], [1.296, 2.836, 23.908], [8.295, 1.396, 25.43], [6.543, 6.967, 23.605], [6.546, 1.722, 23.613], [7.854, 4.25, 16.399], [4.107, 8.406, 17.879], [-0.443, 5.804, 21.622], [4.797, 1.397, 25.43], [1.295, 9.459, 25.356], [1.28, 8.075, 21.886], [6.306, 7.065, 19.277], [3.039, 9.493, 23.403], [8.254, 9.029, 21.67], [1.056, 9.236, 15.504], [1.114, 6.588, 16.313], [8.541, 1.622, 21.706], [8.195, 3.578, 12.828], [1.332, 1.764, 14.256], [9.082, 9.803, 15.564], [3.259, 7.682, 14.838], [6.346, 4.596, 16.018], [8.549, 0.758, 17.659], [1.556, 7.678, 14.921], [6.876, 9.465, 17.748], [0.945, 7.434, 13.124], [5.417, 3.483, 16.363], [1.284, 3.468, 16.25], [7.548, 9.76, 14.749], [0.726, 2.259, 15.488], [9.379, 3.92, 19.123], [7.956, 3.692, 19.012], [0.632, 1.212, 16.662], [6.778, 0.802, 15.136], [7.998, 9.671, 12.959], [6.67, 8.366, 15.381], [7.134, 0.406, 19.711], [9.772, 4.075, 20.658], [9.513, 5.446, 14.44], [9.551, 8.147, 17.622], [4.884, 1.403, 16.187], [7.197, 0.388, 18.207], [8.574, 4.06, 14.609]]}, "run_times": ["melt and quench of 2 cells with the learned potential PET-MAD, 64 runs (174 atoms): 2,220 to 6,675 s each on 4 vCPUs (AMD EPYC, Intel Xeon).", "r²SCAN relaxation, 128 runs (174 atoms): 137 to 687 s each on 16 vCPUs (AMD EPYC, Intel Xeon).", "HSE06 single point, 4 runs (174 atoms): 412 to 804 s each on 16 vCPUs (AMD EPYC, Intel Xeon)."]}